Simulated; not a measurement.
{"fragment": "SiHCl3", "formula": "SiHCl3", "face": "tetragonal MoSi₂(110)", "about": "Part of a network of reactions for the thermal atomic layer deposition of MoSi2 on itself. The slab was cut from the crystal at rev-vdW-DF2's lattice (a = 3.215, c = 7.867 Å), and is 6.8 Å thick, with its lowest 50% of atoms held and Mo and Si outermost. In rev-vdW-DF2 its surface energy is 8% above that of the lowest face that was tried, (112), at chemical potentials midway between those of the film's equilibria with its two neighbouring solids. In rev-vdW-DF2's tests of this slab with Cl, CO and an adatom, a finer k-mesh than the energies' moved an energy of adsorption by up to 0.005 eV (0.2%), a wider cell (where the site was the same) by 0.007 eV (0.3%), and more held layers by 0.04 eV (2.1%), where the percentages are of those energies' mean size. The film is taken to be this form of the crystal, though it may grow in another, or be amorphous.", "method": "Plane-wave PAW DFT. rev-vdW-DF2 made the structures and vibrations, from starts that learned potentials proposed, and r²SCAN+rVV10, optB88-vdW and RPBE are single points on those structures. optB88-vdW is close kin to rev-vdW-DF2, so their agreement shows little, and RPBE has no dispersion, so it binds large fragments too weakly. A star marks what is adsorbed. Each fragment is alone in its cell on a clean face, where a film that grows is crowded and rough. Energies are electronic, with no zero-point energy unless they say so. The slab is Mo28Si56, with its lowest 42 atoms held, in a cell of 1.25 nm² by 25 Å, with a dipole correction. Its k-mesh is 2×2 shifted for structures and 3×3 for energies, which are extrapolated from a Gaussian smearing of 0.2 eV. Each energy had a search for lower electronic states. rev-vdW-DF2's also tested for a magnet, and the other methods have spin only where it found one. Free molecules and solids were relaxed in rev-vdW-DF2 too, in cells and meshes of their own, and each method has one cutoff for them and the slab. Atoms count as bonded within 1.22 times the sum of their covalent radii plus 0.1 Å, and hollows of different stacking aren't told apart. Wavenumbers are with the slab held still, so by the reduced mass the stretch of a bond to one of its atoms is too low, by up to about half where that atom is much the lighter.", "search": "The learned potential PET-MAD relaxed 112 starts, which were made by bringing the free molecule down onto the face, and as that could put its centre on the slab, 48 more that were docked. It then tried 64 changes to the lowest. Another learned potential relaxed 144 more starts. DFT relaxed 3 of the proposed structures.", "known_errors": ["Against 9 binding energies of H, O and small molecules on Ru, Rh and Ir, derived from measurements, the mean absolute error was 0.33 eV (29% of the mean size) in rev-vdW-DF2, 0.49 (43%) in r²SCAN+rVV10, 0.33 (29%) in optB88-vdW and 0.29 (25%) in RPBE. In rev-vdW-DF2, all of them were too strong. RPBE's error is mostly that of NH₃ and two alkanes, which it binds too weakly or not at all. In rev-vdW-DF2, 7 differences between them of over 0.2 eV (0.61 on average) were 25% off, and 100% had the right sign. So rev-vdW-DF2 missed our pass mark (0.2 eV and 25%, with differences under 50% off and 85% right in sign). Trends between faces are barely tested. No measured case had a halogen, a precursor or a large ligand, or was on Mo or a compound.", "A random 75 early fragments were searched again, about three times as hard and from another seed. In rev-vdW-DF2 that found a state over 0.1 eV lower (3% of a mean formation energy) in 6 of them, by at most 0.8 eV. The larger ones among them had had about 50 to 65 starts on PET-MAD, where later ones have 112."], "first_starts_that_became_something_else_on_PET-MAD": {"SiCl3* + H*": 9}, "adsorption_energy_eV": {"reaction": "SiHCl3(g) → SiHCl3*", "rev-vdW-DF2": -1.82, "r²SCAN+rVV10": -1.82, "optB88-vdW": -1.77, "RPBE": -0.67, "range": "1.15 eV, 76% of their mean size (0.05 eV without RPBE)", "signs": "agree"}, "formation_energy_eV": {"reaction": "3 HCl(g) + SiH4(g) → SiHCl3* + 3 H2(g)", "rev-vdW-DF2": -4.24, "r²SCAN+rVV10": -4.36, "optB88-vdW": -4.27, "RPBE": -2.81, "range": "1.55 eV, 40% of their mean size (0.12 eV without RPBE)", "signs": "agree"}, "desorption": {"about": "Whole, by detailed balance with an ideal gas, assuming that every collision sticks with no barrier, on 15 sites a nm². It may react sooner. The adsorbate's atoms vibrate harmonically on a rigid slab, with imaginary modes and those under 50 cm⁻¹ raised to that, which understates the entropy of what is loosely bound.", "°C": [200, 300, 400], "rev-vdW-DF2_zero_point_change_on_adsorbing_eV": -0.04, "free_energy_of_adsorption_at_10_Pa_eV": {"rev-vdW-DF2": [-0.6, -0.34, -0.1], "r²SCAN+rVV10": [-0.59, -0.34, -0.09], "optB88-vdW": [-0.54, -0.29, -0.04], "RPBE": [0.56, 0.81, 1.06]}, "log10_rate_constant_per_s": {"rev-vdW-DF2": [-2.5, 0.8, 3.0], "r²SCAN+rVV10": [-2.5, 0.8, 3.1], "optB88-vdW": [-1.9, 1.2, 3.4], "RPBE": [9.8, 10.9, 11.7], "range": [12.3, 10.1, 8.7], "range_without_RPBE": [0.6, 0.4, 0.4]}}, "in_rev-vdW-DF2": {"bonded": "Cl to 1 Mo; Si to 1 Mo; H to 1 Mo", "bonds_to_the_slab_Å": {"Cl1–Mo(s)": [2.58], "Si2–Mo(s)": [2.46], "H3–Mo(s)": [1.79]}, "own_bonds_Å": {"Cl1–Si2": 2.4, "Si2–H3": 1.83, "Si2–Cl4": 2.09, "Si2–Cl5": 2.09}, "bader_charge_e": -0.69, "bader_charges_e": {"Cl1": -0.62, "Si2": 1.77, "H3": -0.37, "Cl4": -0.73, "Cl5": -0.73}, "work_function_eV": {"clean": 4.45, "with_it": 5.03}, "d_band_centre_of_the_bonded_atoms_when_clean_eV": -0.11, "largest_move_of_a_slab_atom_Å": 0.19, "wavenumbers_cm-1": "32 52 66 117 120 163 176 188 220 276 469 487 504 741 1634", "poses_and_their_eV_above_it_on_the_structures_mesh": [["Cl to 1 Mo (×3); Si to 1 Si", 0.0], ["Cl to 1 Mo; Si to 1 Mo; H to 1 Mo", 0.0], ["Si to 1 Mo; H to 1 Mo; Cl to 1 Mo", 0.08]], "structure_Å": "Cl1 0.00 0.00 2.36; Si2 0.44 2.36 2.21; H3 0.76 4.07 1.66; Cl4 2.11 2.30 3.46; Cl5 -1.16 2.90 3.45; Mo(s) -0.18 -0.89 -0.05; Mo(s) 0.64 3.41 0.00"}, "run_times": ["a search for a fragment's poses with the learned potential PET-MAD (89 atoms): 741 s on 16 vCPUs (AMD EPYC).", "relaxations with a learned potential, and not DFT (89 atoms): 16 s on one shared H100.", "rev-vdW-DF2 relaxation of a slab, 4 runs (84 to 89 atoms): 23 to 147 s each on 16 vCPUs (AMD EPYC, Intel Xeon).", "rev-vdW-DF2 single point on a slab, with a search for lower electronic states, 4 runs (84 to 89 atoms): 23 to 711 s each on 16 vCPUs (AMD EPYC, Intel Xeon).", "r²SCAN+rVV10 single point on a slab, with a search for lower electronic states, 2 runs (84 to 89 atoms): 89 to 157 s each on 16 vCPUs (AMD EPYC).", "optB88-vdW single point on a slab, with a search for lower electronic states, 2 runs (84 to 89 atoms): 34 to 42 s each on 16 vCPUs (AMD EPYC).", "RPBE single point on a slab, with a search for lower electronic states, 2 runs (84 to 89 atoms): 37 to 66 s each on 16 vCPUs (AMD EPYC, Intel Xeon).", "rev-vdW-DF2 force constants of an adsorbate by finite differences in the DFT code (89 atoms): 1,163 s on 16 vCPUs (Intel Xeon)."]}